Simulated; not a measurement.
{"formula": "PdCu5Zn4", "space_group": "C2/m", "property": "electric field gradients and quadrupole couplings", "method": {"name": "r²SCAN", "program": "our DFT code", "known_error": "In our tests on 74 crystals, 83 quadrupole couplings of various elements lay typically 10% from the measured ones, and within 25% four times in five, though small ones can be far off."}, "notes": ["The gradients are for atoms at rest. Vzz is the tensor's principal value of largest size. A coupling is the size of eQVzz/h, for the isotope's tabulated quadrupole moment Q (Stone, IAEA, INDC(NDS)-0833, 2021). A site's number counts its element's sites in the structure's order.", "The gradient at Pd is what is left of large parts that cancel. In our repeats of gradients over 0.3 × 10²¹ V/m² that passed our other checks, our DFT code's and VASP's sizes differed by over a quarter at 3 of 36 sites of Pd and 12 of 55 of Pt."], "caution": "Some of these results are doubtful; see the notes after them.", "structure": {"cell": {"a": 13.397, "b": 3.701, "c": 5.233, "beta": 103.6}, "sites": [["Pd", "2a", 0, 0, 0], ["Cu", "2c", 0, 0, 0.5], ["Cu", "4i", 0.1997, 0, 0.5993], ["Cu", "4i", 0.3961, 0, 0.2045], ["Zn", "4i", 0.2004, 0, 0.1008], ["Zn", "4i", 0.4019, 0, 0.6905]], "relaxed_in": "r²SCAN", "starting_structure": "a calculated one from the Alexandria database"}, "values": {"sites": {"Pd": {"Vzz_1e21_V_per_m2": -3.4, "asymmetry": 0.07, "isotope": "105Pd", "quadrupole_coupling_size_MHz": 54.3, "highest_NQR_line_MHz": 16.3}, "Cu1": {"Vzz_1e21_V_per_m2": -2.52, "asymmetry": 0.57, "Vzz_axis": "at 52° to its shortest bond (to Cu)", "isotope": "63Cu", "quadrupole_coupling_size_MHz": 13.4, "highest_NQR_line_MHz": 7.05}, "Cu2": {"Vzz_1e21_V_per_m2": 1.6, "asymmetry": 0.31, "Vzz_axis": "at 47° to its shortest bond (to Zn)", "isotope": "63Cu", "quadrupole_coupling_size_MHz": 8.5, "highest_NQR_line_MHz": 4.32}, "Cu3": {"Vzz_1e21_V_per_m2": 2.28, "asymmetry": 0.37, "Vzz_axis": "at 36° to its shortest bond (to Zn)", "isotope": "63Cu", "quadrupole_coupling_size_MHz": 12.1, "highest_NQR_line_MHz": 6.2}, "Zn1": {"Vzz_1e21_V_per_m2": -2.13, "asymmetry": 0.37, "isotope": "67Zn", "quadrupole_coupling_size_MHz": 6.29, "highest_NQR_line_MHz": 1.84}, "Zn2": {"Vzz_1e21_V_per_m2": 1.66, "asymmetry": 0.3, "isotope": "67Zn", "quadrupole_coupling_size_MHz": 4.89, "highest_NQR_line_MHz": 1.44}}}, "ground_state": {"method": "r²SCAN", "program": "our DFT code", "energy_above_hull_meV_per_atom": 26, "magnetic_order": "none"}, "notes_on_the_results": {"notes": ["By Löwdin's projections, Cu1's d orbitals hold 9.81 electrons, and dxy + dx²−y² − (dxz + dyz)/2 − dz² is 0.00, with z along the axis of Vzz; Cu2's d orbitals hold 9.82 electrons, and dxy + dx²−y² − (dxz + dyz)/2 − dz² is 0.00, with z along the axis of Vzz; Cu3's d orbitals hold 9.82 electrons, and dxy + dx²−y² − (dxz + dyz)/2 − dz² is 0.00, with z along the axis of Vzz. These counts move charge from anions to cations, so they compare only between sites with like neighbours, and to about 0.03 electron. A positive imbalance makes Vzz more positive, but uneven p orbitals, which aren't counted, often outweigh it.", "At Pd, Zn1 and Zn2, a coarser mesh of k-points may change the gradient by up to a quarter, or by 0.04 × 10²¹ V/m² where it is small."]}, "run_times": {"this_property": ["Our DFT code, r²SCAN single point with electric field gradients, 2 runs (10 atoms): 40 s (1,600 k-points) and 58 s (3,600 k-points) on 16 vCPUs (AMD EPYC).", "Our DFT code, r²SCAN single point (10 atoms, 756 k-points): 27 s on 16 vCPUs (AMD EPYC).", "Together these used 33 vCPU-minutes."]}}